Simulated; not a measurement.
{"film": "amorphous Ga–Zn oxide (Ga:Zn = 1:2)", "defect": "one added H", "method": "Plane-wave PAW DFT in VASP 6.6.1, with the potentials In_d, Ga_d_GW, Zn, O and H, at 450 eV, in a periodic amorphous cell of about 72 metal atoms, made self-consistent at the one k-point (¼, ¼, ¼). Each run begins with a rough one in PBEsol, which in a charged cell gives a BRMIX warning, as it starts from neutral atoms. Every run is a single point at a structure that r²SCAN relaxed in our DFT code, in a cell that a learned potential had quenched. A defect's structure is a minimum from a search about one site. It needn't be the lowest there, nor its charge the stable one. The cell has one defect for about 100 O, and a uniform background cancels any charge. Its O are matched to the perfect film's by the least movement, which also names any vacant site, and a distance from the defect is from the nearest of that site and its H. The O K edge is the absorption of X-rays by one O's 1s electron, in the dipole approximation, as the mean of three polarisations. The cell is made self-consistent, without spin, with a whole 1s electron or half of one taken from that O and from the cell, in the meta-GGA r²SCAN or LAK. With that density held, the empty levels are found at four special k-points. A line's energy is its level, plus the cost in total energy of the whole hole in the same functional, plus one constant for each method, which puts crystalline ZnO's highest peak at 537.6 eV, the median of seven published spectra, which span 1.1 eV. Lines are Gaussians, 1 eV wide at half height, and there are no vibrations or excitations of a second electron. Everything is for 528 to 548 eV. The edge is where the cross-section first reaches 0.25 Mb, the mean energy is weighted by it, and a peak is a maximum that stands out by 3% of the highest. An initial-state shift is the depth of r²SCAN's 1s level with no hole, less the mean in the perfect cell. For that, the levels of the half of the atoms that lie furthest from the defect are aligned with the perfect cell's. The O is the hydroxyl's, or at a vacancy the one within 4 Å whose level the vacancy changes most, up or down. It's compared with the O at the same site of the perfect film. A film's spectrum would be the mean over all its O. The initial-state shifts aren't corrected for the charged defect's periodic images or background. In, Ga and Zn count as bonded to O within 2.65, 2.35 and 2.5 Å, and to H within 2.45, 2.2 and 2.25, and H to O within 1.3.", "film's_making": "The film is modelled by 7 cubic, periodic and stoichiometric cells of 156 atoms, with no surface and no hydrogen of their own. A learned potential cooled each from a melt, at 30 K/ps from 1,900 to 700 K, at no pressure. Most compositions were cooled more slowly, but those like this one then tend to crystallise. 1 more of this film's cells was dropped for beginning to crystallise. r²SCAN relaxed the cells to zero pressure, though a cube keeps a shear stress of about 1 GPa, and aged them: it put a vacancy (neutral, and +2) or a proton at each O, or a hydride beside each metal atom, relaxed, undid that and relaxed again, and kept any form that was over 0.04 eV lower with no O–O or metal–metal bond. A wider search can still find lower ones. A sputtered or ALD film isn't made so, and its structure may differ.", "known_errors": "At three sites in r²SCAN with a whole hole, a 3×3×3 mesh in place of the four k-points changed the cross-section by 1% on average, and moved the edge and peaks by at most 0.1 eV, though a faint peak can come or go. No larger cell was tried, and no second code has repeated a spectrum.", "lab_check": "Six measured peaks of crystalline β-Ga₂O₃, In₂O₃ and Mg(OH)₂ were compared with our nearest ones. On the scale that we had fixed beforehand, from the highest peaks of ZnO and MgO, r²SCAN's with a whole hole were 1.0 eV off on average, or 30% of the peaks' spacing, which misses our bar of 15%. That matched different peaks of MgO, so after seeing the spectra we set the scale here on ZnO alone. On it the miss is 0.5 eV (15%) with a whole hole in either functional, which is no fresh test. Half a hole does as well on the oxides, but gives no separate first peak in the hydroxide. The heights weren't checked, and we found no measured spectrum of a film like these or of a defect.", "series": "O K edges: added H atoms in amorphous Ga–Zn oxide (Ga:Zn = 1:2)", "cell": {"name": "cell 6, site 126", "atoms_with_no_defect": "Ga24 Zn48 O84", "side_Å": 12.54, "film's_density_g/cm³": 5.14}, "charge": "+1", "hydrogen_is": "a hydroxyl", "atoms_within_4_Å_of_the_defect_or_described_below,_by_their_numbers_in_this_cell,_xyz_in_Å": "H 156: 0.00 0.00 0.00; O 126: 0.83 0.24 0.52; O 120: -1.30 -0.42 -0.75; Zn 62: -1.42 1.62 -0.71; Zn 59: 1.80 -1.55 0.63; Ga 13: 2.32 1.11 -0.29; O 137: -1.39 1.94 1.22; Zn 63: 0.26 1.46 2.34; O 154: 0.28 2.51 -1.26; Zn 30: -0.93 -1.13 -2.50; Ga 2: -2.81 -1.17 0.09; O 111: 2.00 -2.17 -1.19; O 101: 3.37 -0.22 0.56; O 112: 2.62 0.76 -2.08; Zn 39: 0.97 1.70 -2.85; O 109: -2.91 -0.85 1.87; Zn 25: -2.55 0.94 2.48; O 80: 0.08 0.21 -3.68; O 116: 1.88 0.73 3.14; O 133: 1.70 -2.64 2.16; O 150: -2.15 1.69 -2.76", "O": "atom 126", "is": "a hydroxyl's O", "neighbours_(and_how_many_O_each_metal_has)": "Ga at 1.90 Å (4 O), Zn at 2.04 Å (4 O), Zn at 2.26 Å (5 O); H at 1.011 Å", "from_the_defect_Å": 1.01, "in_the_perfect_film": "Ga at 1.85 Å (4 O), Zn at 1.97 Å (4 O), Zn at 2.02 Å (4 O), Zn at 2.12 Å (5 O)", "moved_from_there_Å": 0.3, "initial-state_shift_in_r²SCAN_eV": 0.66, "of_which_the_change_from_the_perfect_film_eV": 1.07, "absorption_in_the_perfect_film": {"cross-section_in_Mb_at_every_0.5_eV_from_528_eV": {"r²SCAN, whole hole": "0.00 0.00 0.00 0.00 0.00 0.01 0.04 0.11 0.23 0.37 0.58 0.77 0.86 0.91 0.96 0.94 0.86 0.74 0.63 0.61 0.70 0.80 0.76 0.66 0.60 0.65 0.72 0.64 0.55 0.55 0.51 0.42 0.38 0.36 0.37 0.37 0.36 0.35 0.33 0.30 0.29", "r²SCAN, half a hole": "0.00 0.00 0.00 0.00 0.01 0.03 0.08 0.14 0.22 0.34 0.49 0.65 0.76 0.86 0.94 1.03 1.08 0.96 0.78 0.73 0.81 0.86 0.79 0.69 0.71 0.88 0.93 0.84 0.78 0.73 0.61 0.52 0.48 0.47 0.47 0.44 0.43 0.40 0.36 0.34 0.35", "LAK, whole hole": "0.00 0.00 0.00 0.00 0.00 0.01 0.05 0.14 0.26 0.40 0.60 0.74 0.83 0.90 0.94 0.90 0.82 0.69 0.59 0.58 0.69 0.77 0.71 0.62 0.57 0.62 0.69 0.61 0.54 0.53 0.48 0.41 0.37 0.36 0.36 0.36 0.36 0.34 0.31 0.28 0.28"}, "peaks_in_eV_(and_Mb)": {"r²SCAN, whole hole": "535.2 (0.97), 538.6 (0.80), 541.0 (0.72)", "r²SCAN, half a hole": "535.9 (1.09), 538.4 (0.86), 540.9 (0.94)", "LAK, whole hole": "535.0 (0.94), 538.5 (0.77), 541.0 (0.69)"}, "edge_eV": {"r²SCAN, whole hole": 532.09, "r²SCAN, half a hole": 532.14, "LAK, whole hole": 531.97}, "mean_energy_eV": {"r²SCAN, whole hole": 538.82, "r²SCAN, half a hole": 539.15, "LAK, whole hole": 538.76}}, "absorption_with_the_defect": {"cross-section_in_Mb_at_every_0.5_eV_from_528_eV": {"r²SCAN, whole hole": "0.00 0.00 0.00 0.00 0.00 0.00 0.00 0.00 0.01 0.06 0.14 0.29 0.48 0.69 0.79 0.80 0.82 0.84 0.82 0.80 0.80 0.85 0.97 1.05 1.03 0.99 0.96 0.85 0.74 0.71 0.61 0.51 0.48 0.44 0.37 0.31 0.30 0.35 0.39 0.38 0.37", "r²SCAN, half a hole": "0.00 0.00 0.00 0.00 0.00 0.00 0.00 0.01 0.03 0.08 0.15 0.24 0.40 0.59 0.73 0.75 0.78 0.83 0.90 0.88 0.76 0.71 0.73 0.81 0.88 0.87 0.93 1.11 1.28 1.26 1.02 0.81 0.71 0.62 0.49 0.41 0.44 0.48 0.47 0.44 0.44", "LAK, whole hole": "0.00 0.00 0.00 0.00 0.00 0.00 0.00 0.00 0.01 0.05 0.14 0.28 0.47 0.67 0.76 0.79 0.81 0.84 0.83 0.80 0.79 0.84 0.95 1.05 1.02 0.95 0.93 0.81 0.69 0.68 0.62 0.52 0.48 0.44 0.37 0.31 0.30 0.34 0.38 0.38 0.36"}, "peaks_in_eV_(and_Mb)": {"r²SCAN, whole hole": "536.5 (0.84), 539.6 (1.06)", "r²SCAN, half a hole": "537.2 (0.91), 542.2 (1.30), 546.6 (0.48)", "LAK, whole hole": "536.6 (0.84), 539.6 (1.05)"}, "edge_eV": {"r²SCAN, whole hole": 533.39, "r²SCAN, half a hole": 533.53, "LAK, whole hole": 533.39}, "mean_energy_eV": {"r²SCAN, whole hole": 539.78, "r²SCAN, half a hole": 540.39, "LAK, whole hole": 539.77}}, "change_from_the_perfect_film_eV": {"edge": {"r²SCAN, whole hole": 1.3, "r²SCAN, half a hole": 1.39, "LAK, whole hole": 1.43}, "mean energy": {"r²SCAN, whole hole": 0.97, "r²SCAN, half a hole": 1.24, "LAK, whole hole": 1.02}}, "run_times": ["r²SCAN ground state, with core levels and field gradients, in VASP, 2 runs (156 to 157 atoms): 522 to 646 s each on 16 vCPUs (AMD EPYC).", "r²SCAN single point with a core hole, and its absorption at that density, in VASP, 2 runs (156 to 157 atoms): 1,620 to 1,655 s each on 16 vCPUs (AMD EPYC, Intel Xeon).", "r²SCAN single point with half a core hole, and its absorption at that density, in VASP, 2 runs (156 to 157 atoms): 1,650 to 2,213 s each on 16 vCPUs (AMD EPYC).", "LAK single point with a core hole, and its absorption at that density, in VASP, 2 runs (156 to 157 atoms): 1,489 to 1,679 s each on 16 vCPUs (AMD EPYC, Intel Xeon).", "LAK ground state, with core levels and field gradients, in VASP, 2 runs (156 to 157 atoms): 556 to 619 s each on 16 vCPUs (AMD EPYC)."]}